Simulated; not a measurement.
{"formula": "AuSb3S", "space_group": "P2_1/m", "property": "optical response and colour of a metal", "method": {"name": "r²SCAN+rVV10", "program": "dft", "known_error": "In our tests on 21 metals, its reflectance near 633 nm missed the measured one by 4 percentage points in the median, but by 19 to 28 in copper, TiN and AuAl₂, and in an earlier test by 38 in VN."}, "notes": ["The spectrum is that of independent particles, without local fields or spin–orbit coupling. The free electrons' damping isn't calculated, but taken as 0.1 eV. The transitions between bands are smeared by 0.1 eV, and their lifetimes, which would smooth peaks and dips, are left out.", "A reflectance is a flat surface's at normal incidence, and the colour is that of its mirror reflection in daylight. They and ε are means over polarisations. The film is free-standing and has that mean ε, and the sunlight is AM1.5G. The sphere is far smaller than the wavelength, and a value for a range is a mean over photon energy.", "r²SCAN+rVV10 puts the filled d bands of Au too high, so any transitions from them begin too low, in a true metal by some tenths of an eV.", "The lowest plasmon is taken as the first energy at which ε₁ rises through zero with an ε₂ under 2, or under 5 if that zero is sharp. The strongest peak of energy loss can lie far higher. Over 8 eV ε₁ often grazes zero, so the plasmon can be many eV wide, and another zero could have counted. Its energy hasn't been tested against measurement."], "structure": {"cell": {"a": 6.833, "b": 4.227, "c": 8.842, "beta": 101.79}, "sites": [["Au", "2e", 0.1533, 0.25, 0.1961], ["Sb", "2e", 0.5295, 0.25, 0.3723], ["Sb", "2e", 0.7947, 0.25, 0.994], ["Sb", "2e", 0.9447, 0.25, 0.6249], ["S", "2e", 0.3213, 0.25, 0.7474]], "relaxed_in": "r²SCAN+rVV10", "starting_structure": "a calculated one from the Alexandria database"}, "values": {"unscreened_plasma_energy_of_free_electrons_eV": 2.36, "least_unscreened_plasma_energy_over_polarisations_eV": 1.34, "polarisation_of_plasmon_and_onset": "in the direction in which the crystal conducts best", "lowest_plasmon_eV": 16.62, "interband_onset_eV": null, "reflectance_percent": {"450 nm": 67, "550 nm": 67, "633 nm": 69, "650 nm": 69}, "permittivity_at_633_nm": {"ε1": -11, "ε2": 37}, "interband_ε2": {"0.5 eV": 78, "0.75 eV": 70, "1 eV": 57, "1.25 eV": 50, "1.5 eV": 42, "2 eV": 35, "3 eV": 14, "5 eV": 5.1}, "plasmonic_quality_−ε1/ε2_at_633_nm": 0.29, "colour_CIELAB": {"L*": 86, "a*": 1, "b*": 0, "C*": 1}, "sunlight_absorbed_by_an_opaque_piece_percent": 32, "daylight_through_a_10_nm_film_percent": 14, "width_of_hyperbolic_range_eV": 0.0, "absorption_of_a_small_sphere_in_water_um2_per_um3": {"400 to 700 nm": 10, "700 to 1350 nm": 2.6}, "mean_interband_ε2_from_800_to_2500_nm": 58}, "ground_state": {"method": "r²SCAN+rVV10", "program": "dft", "energy_above_hull_meV_per_atom": 109, "magnetic_order": "none"}, "notes_on_the_results": {"notes": ["The free electrons' plasma energy is 2.36 eV (3.1 along b, 2.2 at 28° from c and 1.3 at 40° from a). The plasmon is given for light polarised in the direction in which the crystal conducts best. That polarisation's ε₁ first rises through zero at 0.23 eV, but with an ε₂ of 233 that is too damped to count as a plasmon. The lowest zero that is sharp, or has little loss, is the plasmon at 16.62 eV.", "For light polarised in the direction in which the crystal conducts best, the ε₂ of the transitions between bands is already over 1 at 0.3 eV, the lowest energy that is looked at, so no onset is given. A clear window, in which it stays under 1 just above the plasmon, is looked for only where the plasmon lies under 5 eV.", "At 633 nm, depending on the polarisation, the reflectance runs from 65 to 74%, a contrast of 8 points by the unrounded values.", "The absorption of a small sphere of it in water has no strong, clear peak between 0.5 and 5 eV, but rises to 106 μm² per μm³ by 5 eV. The sphere's plasmon needs ε₁ near −3.5 and a small ε₂.", "From 0.75 eV to 1.95 eV, ε₁ is negative for one polarisation and positive for another. But to count as hyperbolic it has to be larger in size than ε₂ in both, and no such range is 0.05 eV wide. Within that stretch it comes nearest at 1.36 eV, where ε is −23 + 49i along b and 32 + 39i at 22° from a."]}, "run_times": {"this_property": ["r²SCAN+rVV10 single point with independent-particle optics (10 atoms, 240 k-points, 120-point k-mesh for the optics, 141 bands, k·p interpolation between the k-points): 44 s on 16 vCPUs (AMD EPYC)."]}}